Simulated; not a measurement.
{"formula": "CdCr2S4", "space_group": "Fd-3m", "property": "infrared spectrum", "method": {"name": "r²SCAN, from the harmonic vibrations at Γ and the Born charges, with those charges from Berry phases, and with the electronic permittivity in HSE06", "program": "dft", "known_error": "In our tests of r²SCAN on 200 measured infrared and Raman lines of 41 crystals, half of the frequencies were within 1.6% and nine in ten within 7%, soft ones worst, but no intensity was compared with a measurement; none of those tests was on a magnet."}, "notes": ["In our tests HSE06's electronic permittivity was 5% below the measured one in MnO, and 7 to 25% below PBEsol+U's in four oxides.", "By symmetry, the optical modes are A1g + Eg + 3T2g, seen in Raman spectra alone; 4T1u, seen in infrared spectra alone; and 2A2u + 2Eu + T1g + 2T2u, seen in neither.", "Only a few kinds of bond are examined in naming a mode's motion, so it may also stretch others.", "The lines are at their harmonic, transverse frequencies. Stability away from Γ wasn't calculated. Intensities are areas, averaged over directions and for a mole of the formula as it's written. A relative one has the largest as 100, and is null where symmetry forbids the line. Only the main shares of the kinetic energy are given.", "The remaining notes are on the crystal's structure and ground state.", "r²SCAN can choose the wrong magnetic order, or give one to a crystal that really has none."], "caution": "The crystal's structure or ground state is in some doubt; see the notes after the results.", "structure": {"origin_choice": 2, "cell": {"a": 10.284}, "sites": [["Cd", "8a", 0.125, 0.125, 0.125], ["Cr", "16d", 0.5, 0.5, 0.5], ["S", "32e", 0.2652, 0.2652, 0.2652]], "relaxed_in": "r²SCAN", "starting_structure": "a measured one from the Crystallography Open Database"}, "values": {"infrared_active_lines": 4, "strongest_line_cm-1": 312, "its_intensity_km_per_mol": 1392, "total_intensity_km_per_mol": 1943, "highest_polar_longitudinal_frequency_cm-1": 384, "lines": [{"frequency_cm-1": 96, "symmetry": "T2g", "relative_intensity": null, "raman_active": true, "kinetic_energy": "Cd 92%"}, {"frequency_cm-1": 103, "symmetry": "T1u", "relative_intensity": 4, "raman_active": false, "kinetic_energy": "Cd 53%, S 24%, Cr 23%"}, {"frequency_cm-1": 131, "symmetry": "T2u", "relative_intensity": null, "raman_active": false, "kinetic_energy": "Cr 54%, S 46%"}, {"frequency_cm-1": 207, "symmetry": "Eu", "relative_intensity": null, "raman_active": false, "kinetic_energy": "Cr 77%, S 23%"}, {"frequency_cm-1": 231, "symmetry": "T1g", "relative_intensity": null, "raman_active": false, "kinetic_energy": "S 100%"}, {"frequency_cm-1": 246, "symmetry": "T1u", "relative_intensity": 7, "raman_active": false, "kinetic_energy": "Cr 63%, S 24%"}, {"frequency_cm-1": 251, "symmetry": "Eg", "relative_intensity": null, "raman_active": true, "kinetic_energy": "S 100%"}, {"frequency_cm-1": 274, "symmetry": "T2g", "relative_intensity": null, "raman_active": true, "kinetic_energy": "S 97%"}, {"frequency_cm-1": 292, "symmetry": "Eu", "relative_intensity": null, "raman_active": false, "kinetic_energy": "S 77%, Cr 23%", "motion": "stretches Cr–S"}, {"frequency_cm-1": 294, "symmetry": "T2u", "relative_intensity": null, "raman_active": false, "kinetic_energy": "S 54%, Cr 46%", "motion": "stretches Cr–S"}, {"frequency_cm-1": 304, "symmetry": "A2u", "relative_intensity": null, "raman_active": false, "kinetic_energy": "Cr 90%"}, {"frequency_cm-1": 312, "symmetry": "T1u", "relative_intensity": 100, "raman_active": false, "kinetic_energy": "Cr 51%, S 49%", "motion": "stretches Cr–S"}, {"frequency_cm-1": 341, "symmetry": "T2g", "relative_intensity": null, "raman_active": true, "kinetic_energy": "S 95%", "motion": "stretches Cd–S"}, {"frequency_cm-1": 367, "symmetry": "T1u", "relative_intensity": 28, "raman_active": false, "kinetic_energy": "S 66%, Cr 33%", "motion": "stretches Cr–S"}, {"frequency_cm-1": 376, "symmetry": "A2u", "relative_intensity": null, "raman_active": false, "kinetic_energy": "S 90%", "motion": "stretches Cr–S and Cd–S"}, {"frequency_cm-1": 387, "symmetry": "A1g", "relative_intensity": null, "raman_active": true, "kinetic_energy": "S 100%", "motion": "stretches Cd–S"}]}, "measured": ["The measured highest Raman-active phonon that isn't an LO mode is 396 cm⁻¹, the Raman-active A1g mode, by Raman scattering, on a single crystal (Gnezdilov et al., arXiv:cond-mat/0702362, 2007).", "A measured frequency includes anharmonicity, which a harmonic one leaves out, and a mode that the measurement doesn't see can lie higher."], "ground_state": {"method": "r²SCAN", "program": "dft", "energy_above_hull_meV_per_atom": 0, "magnetic_order": "ferromagnetic"}, "notes_on_the_results": {"notes": ["The Born charges, as means over directions and each element's atoms, are 2.29 for Cd, 2.28 for Cr and −1.72 for S. A line's dipole needn't follow from the mean Born charges, since their principal values run from 1.49 to 3.88 for Cr. A flat surface's strongest phonon polariton, at which the permittivity is −1, lies at 381 cm⁻¹, and most of its motion is that of lines of higher frequency than the one at 312 cm⁻¹.", "The remaining notes are on the crystal's structure and ground state.", "The gap depends on the magnetic order: on the k-points of the final runs in r²SCAN, an order with opposed spins at +12.9 meV per Cr has a gap about 0.5 eV wider than the given order's.", "Without a U, the gap in r²SCAN of a compound with moments on an open d shell can be several times too narrow."]}, "run_times": {"this_property": ["r²SCAN finite-difference Γ-point phonons with their ground state (14 atoms, 5×5×5 k-mesh, spin-polarised): 1.7 min on 16 vCPUs (Intel Xeon).", "r²SCAN single point with Berry-phase polarisation, 2 runs (14 atoms, 5×5×5 k-mesh, spin-polarised): 9 to 25 s each on 4 vCPUs (Intel Xeon).", "r²SCAN single point with Berry-phase polarisation, 3 runs (14 atoms, 5×5×5 k-mesh, spin-polarised): 27 to 30 s each on 16 vCPUs (Intel Xeon), summing to 85 s.", "HSE06 single point (14 atoms, 3×3×3 k-mesh, spin-polarised): 32 s on 16 vCPUs (Intel Xeon).", "HSE06 DFPT permittivity and Born charges with their ground state (14 atoms, 3×3×3 k-mesh, further k-points of its own for the field's response, spin-polarised): 4.8 min on 32 vCPUs (Intel Xeon).", "Together these used 3.6 vCPU-hours."]}}